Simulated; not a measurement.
{"film": "amorphous Ga–Zn oxide (Ga:Zn = 2:1)", "defect": "an oxygen vacancy", "method": "Plane-wave PAW DFT in VASP 6.6.1, with the potentials In_d, Ga_d_GW, Zn, O and H, at 450 eV, in a periodic amorphous cell of about 72 metal atoms, made self-consistent at the one k-point (¼, ¼, ¼). Each run begins with a rough one in PBEsol, which in a charged cell gives a BRMIX warning, as it starts from neutral atoms. Every run is a single point at a structure that r²SCAN relaxed in our DFT code, in a cell that a learned potential had quenched. A defect's structure is a minimum from a search about one site. It needn't be the lowest there, nor its charge the stable one. The cell has one defect for about 100 O, and a uniform background cancels any charge. Its O are matched to the perfect film's by the least movement, which also names any vacant site, and a distance from the defect is from the nearest of that site and its H. r²SCAN and LAK are meta-GGAs, and HSE06 is a screened hybrid. A shift is a core electron's binding energy, as XPS sees it, less its element's mean in the perfect cell. An initial-state shift has no hole, and is that of the depth of r²SCAN's 1s level, for the metals too. A shift with the hole comes from the cost in total energy of taking an electron from one atom's O 1s, In 3d, Ga 2p or Zn 2p shell and out of the cell, while the valence electrons relax, without spin, and the atoms and the other core electrons are held. That cost less the 1s level's depth is set against its mean over eight O, or two atoms of that metal, drawn at random from the perfect cell, and the difference is added to the initial-state shift. A defect's cell is aligned with the perfect one on the levels of the half of the atoms that lie furthest from the defect. The atoms described are any hydroxyl's O, the nearest metal to any H on metal and, where electrons are trapped, the nearby metal or pair of metals whose spheres gain most s electrons in r²SCAN. Beside an H, those must also match the metals that hold the electrons in our DFT code. If that leaves no O or no metal, the most changed one is added, which is that within 4 Å whose 1s level the defect moves most, up or down. In, Ga and Zn count as bonded to O within 2.65, 2.35 and 2.5 Å, and to H within 2.45, 2.2 and 2.25, and H to O within 1.3.", "film's_making": "The film is modelled by 8 cubic, periodic and stoichiometric cells of 168 atoms, with no surface and no hydrogen of their own. A learned potential cooled each from a melt, at 10 K/ps from 1,900 to 700 K, at no pressure. r²SCAN relaxed the cells to zero pressure, though a cube keeps a shear stress of about 1 GPa, and aged them: it put a vacancy (neutral, and +2) or a proton at each O, or a hydride beside each metal atom, relaxed, undid that and relaxed again, and kept any form that was over 0.04 eV lower with no O–O or metal–metal bond. A wider search can still find lower ones. A sputtered or ALD film isn't made so, and its structure may differ.", "known_errors": "An initial-state shift can have the wrong sign beside a defect: in our first 450 or so defects, r²SCAN's hole added 0.4 to 1.0 eV at a hydroxyl, and took 0.3 to 1.0 eV from a metal with trapped electrons, 0.2 ± 0.1 from a hydride's metal and 0.1 ± 0.2 from an O beside a vacancy. Beside a charged defect that was alone, with no free carriers, the shifts would be roughly 0.2 eV higher for each positive charge and lower for each negative one, which can be 100% of them, and that isn't added. The few drawn atoms leave the zero of the shifts with a hole unsure by about 0.04 eV, or 8% of a shift of 0.5 eV. In five defects' cells, a cutoff of 600 eV or four k-points moved r²SCAN's shifts by at most 0.01 eV, or 2% of their mean size. Between gases, such shifts were within about 5% of those of PySCF with all electrons, though each metal had only two or three gases. No larger cell was tried, and no second code has repeated a film.", "lab_check": "Against hydroxyls' measured O 1s shifts in eight crystalline hydroxides and oxyhydroxides, r²SCAN's were 14% (0.16 eV) off on average, mostly too small, which passes our bar of 25%. LAK's and HSE06's were 12% off. In amorphous InGaZnO₄, ZnGa₂O₄ and ZnAl₂O₄, seven separations of O 1s from a metal's line, less the same in that metal's own oxide, were 92% (0.23 eV) off in r²SCAN, which misses that bar, though the sources themselves scatter by 0.1 to 0.3 eV. The shifts of metal–metal bonds in GaSe and InSe had the right sign and were 33% too small, but are too few for a test. No shift at a vacancy or a hydride was checked.", "series": "XPS shifts: oxygen vacancies in amorphous Ga–Zn oxide (Ga:Zn = 2:1)", "cell": {"name": "cell 6, site 94", "atoms_with_no_defect": "Ga48 Zn24 O96", "side_Å": 12.84, "film's_density_g/cm³": 5.08}, "charge": "+2", "metals_about_the_vacant_site_in_the_perfect_film": "Ga2Zn", "atoms_within_4_Å_of_the_defect_or_described_below,_by_their_numbers_in_this_cell,_xyz_in_Å": "the vacant site: 0.00 0.00 0.00; O 103: -1.02 -1.85 -0.76; Ga 26: -1.22 -0.36 -1.96; O 96: 0.23 0.70 -2.29; Ga 46: 0.05 -2.43 0.67; Ga 23: -0.72 0.23 2.52; O 154: -0.75 -1.56 2.11; O 117: 1.12 0.59 2.44; O 95: -1.61 1.59 1.68; O 100: 1.04 2.74 0.18; O 109: -2.82 0.18 -1.17; O 145: 1.86 -2.43 0.32; Zn 61: 1.06 2.35 -1.73; O 142: 2.67 -0.30 -1.60; Ga 20: 1.35 -0.72 -3.02; Zn 69: -3.09 1.41 0.33; Ga 30: 1.73 2.29 1.86; O 128: -0.22 -1.69 -3.33; Ga 21: 3.01 -2.04 -1.10", "atoms": [{"line": "O 1s of atom 100", "is": "the most changed O within 4 Å", "neighbours_(and_how_many_O_each_metal_has)": "Ga at 1.86 Å (4 O), Ga at 1.88 Å (4 O), Zn at 1.95 Å (4 O)", "from_the_defect_Å": 2.94, "in_the_perfect_film": "Ga at 1.88 Å (4 O), Ga at 1.93 Å (5 O), Zn at 1.94 Å (4 O)", "moved_from_there_Å": 0.07, "initial-state_shift_in_r²SCAN_eV": -0.49, "of_which_the_change_from_the_perfect_film_eV": -0.25, "shift_with_the_hole_eV": {"r²SCAN": -0.48, "LAK": -0.48, "HSE06": -0.5}}, {"line": "Ga 2p of atom 23", "is": "the most changed metal within 4 Å", "neighbours": "O at 1.83, 1.84, 1.88 and 1.92 Å; nearest metal Ga at 3.09 Å", "from_the_defect_Å": 2.63, "in_the_perfect_film": "O at 1.81, 1.83, 1.87 and 1.87 Å; nearest metal Ga at 2.98 Å", "moved_from_there_Å": 0.84, "initial-state_shift_in_r²SCAN_eV": 0.46, "of_which_the_change_from_the_perfect_film_eV": 0.49, "shift_with_the_hole_eV": {"r²SCAN": 0.48, "LAK": 0.48, "HSE06": 0.5}}], "other_atoms_within_4_Å": {"columns": "the atom (and its neighbours), its distance from the defect in Å, its initial-state shift in r²SCAN, and the change in that from the perfect film, in eV", "rows": ["O 103 (Ga3) 2.25 0.38 0.02", "Ga 26 (5 O, was 4 O) 2.34 0.29 0.46", "O 96 (Ga2Zn) 2.40 -0.10 0.17", "Ga 46 (4 O) 2.52 0.28 0.12", "O 154 (Ga2Zn) 2.73 0.40 0.13", "O 117 (Ga3) 2.75 0.75 0.12", "O 95 (Ga2Zn) 2.82 0.37 0.17", "O 109 (Ga2Zn) 3.05 -0.20 -0.20", "O 145 (Ga2Zn) 3.08 0.21 0.11", "Zn 61 (4 O) 3.10 0.06 0.12", "O 142 (Ga3, was Ga2Zn) 3.12 -0.18 0.11", "Ga 20 (5 O, was 4 O) 3.39 0.16 0.03", "Zn 69 (4 O) 3.41 0.06 -0.03", "Ga 30 (4 O, was 5 O) 3.42 0.10 -0.05", "O 128 (Ga3, was Ga2Zn) 3.74 -0.07 0.11", "Ga 21 (4 O) 3.80 -0.12 0.14"]}, "initial-state_shifts_in_r²SCAN_of_the_cell's_95_O": {"mean_change_from_the_perfect_film_of_the_10_within_4_Å_eV": 0.05, "greatest_eV": {"here": 1.05, "at_the_same_sites_in_the_perfect_film": 0.83}, "number_over_+0.8_eV": {"here": 3, "at_the_same_sites_in_the_perfect_film": 2}}, "rough_addition_to_the_shifts_beside_the_defect_if_it_were_alone,_with_no_background_or_free_carriers,_as_a_point_charge_in_the_film's_calculated_static_permittivity_eV": 0.5, "mean_seconds_for_one_hole_on_16_vCPUs,_with_the_last_two_starting_from_r²SCAN's_orbitals": {"the start in PBEsol": 293, "r²SCAN": 370, "LAK": 355, "HSE06": 3089}, "run_times": ["r²SCAN ground state, with core levels and field gradients, in VASP, 2 runs (167 to 168 atoms): 411 to 727 s each on 16 vCPUs (Intel Xeon).", "single points with a core hole in r²SCAN, then LAK, then HSE06, in VASP, 2 runs (167 atoms): 3,817 to 4,401 s each on 16 vCPUs (AMD EPYC).", "LAK ground state, with core levels and field gradients, in VASP (167 atoms): 559 s on 16 vCPUs (Intel Xeon).", "HSE06 ground state, with core levels and field gradients, in VASP (167 atoms): 3,063 s on 16 vCPUs (Intel Xeon)."]}